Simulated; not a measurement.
{"formula": "HfTi2Pt4Sb4", "space_group": "I-42m", "property": "phonon spectrum", "method": {"name": "harmonic phonons by finite displacements in r²SCAN", "program": "The DFT code for the forces and phonopy 4.13 for the interpolation, with our own scripts for the force constants and sums", "known_error": "In our tests of r²SCAN on insulators without moments, the highest optical frequency at Γ, without any longitudinal shift, was typically 1.3% from the measured one (91 crystals) and the entropy at 298 K 1.2% (62), with nine in ten within about 6 and 4%, but one soft polar mode was 30% too low."}, "notes": ["The force constants are from frozen waves at 4 distinct wavevectors, on a superlattice that is at least 12 Å across.", "The LO–TO splitting is from Born charges and ε∞ found by perturbation theory with r²SCAN.", "The sums over the modes are given whether or not the crystal survives to each temperature, and leave out anharmonicity and thermal expansion.", "An instability between the calculated wavevectors could be missed, as could a weak one to a uniform strain.", "The Debye temperature is that of a Debye spectrum with the same mean frequency, and can lie far from the usual one, which rests on the sound waves.", "The dispersion's lines are in the reciprocal axes of the conventional cell, and run from Γ up to the wave that doubles the primitive cell. A point with * is interpolated, which is least sure for the lowest branches, and can make a real mode imaginary. At ζ = 0 the longitudinal modes have their shift for that direction.", "Wavevectors q are in the reciprocal axes of the conventional cell.", "The values leave out spin–orbit coupling.", "The remaining notes are on the crystal's structure and ground state.", "With spin–orbit coupling a gap in r²SCAN is usually too narrow, so it needn't be nearer the real one than the gap without."], "caution": "The crystal's structure or ground state is in some doubt; see the notes after the results.", "values": {"has_imaginary_modes": false, "highest_frequency_cm-1": 267, "optical_frequencies_at_gamma_cm-1": [89, 89, 91, 91, 100, 103, 105, 117, 117, 127, 135, 140, 140, 140, 161, 161, 168, 170, 178, 182, 182, 183, 200, 200, 239, 239, 249, 250, 264, 264], "frequencies_at_zone_boundary_cm-1": {"q = (1/2, 0, 1/2)": [51, 62, 67, 70, 80, 85, 91, 97, 101, 114, 116, 118, 121, 127, 135, 146, 157, 164, 166, 168, 170, 172, 179, 186, 191, 201, 201, 245, 248, 250, 250, 257, 258], "q = (1/2, 1/2, 0)": [55, 66, 69, 69, 74, 76, 79, 92, 107, 113, 115, 124, 130, 141, 141, 153, 157, 168, 168, 170, 172, 174, 180, 185, 186, 204, 204, 225, 229, 251, 255, 266, 267], "q = (0, 0, 1)": [56, 56, 61, 61, 87, 91, 91, 92, 94, 101, 117, 117, 122, 139, 146, 146, 147, 151, 162, 162, 163, 175, 182, 182, 196, 200, 200, 241, 241, 245, 258, 264, 264]}, "dispersion_cm-1": {"(ζ, 0, 0)": {"ζ = 0": [0, 0, 0, 89, 89, 91, 92, 100, 103, 105, 117, 117, 127, 135, 139, 140, 141, 161, 162, 168, 170, 178, 182, 183, 184, 200, 208, 239, 244, 249, 250, 264, 264], "ζ = 1/2*": [56, 60, 65, 68, 85, 86, 90, 93, 100, 114, 116, 118, 122, 128, 134, 145, 160, 163, 165, 168, 171, 172, 181, 185, 191, 201, 201, 244, 248, 250, 251, 257, 258], "ζ = 1": [56, 56, 61, 61, 87, 91, 91, 92, 94, 101, 117, 117, 122, 139, 146, 146, 147, 151, 162, 162, 163, 175, 182, 182, 196, 200, 200, 241, 241, 245, 258, 264, 264]}, "(ζ, ζ, 0)": {"ζ = 0": [0, 0, 0, 89, 89, 91, 92, 100, 103, 105, 117, 117, 127, 135, 139, 140, 141, 161, 162, 168, 170, 178, 182, 183, 184, 200, 208, 239, 244, 249, 250, 264, 264], "ζ = 1/4*": [36, 43, 73, 77, 79, 79, 90, 98, 103, 108, 113, 123, 125, 131, 137, 145, 156, 165, 166, 169, 172, 177, 179, 181, 189, 201, 206, 233, 245, 250, 254, 257, 266], "ζ = 1/2": [55, 66, 69, 69, 74, 76, 79, 92, 107, 113, 115, 124, 130, 141, 141, 153, 157, 168, 168, 170, 172, 174, 180, 185, 186, 204, 204, 225, 229, 251, 255, 266, 267]}, "(0, 0, ζ)": {"ζ = 0": [0, 0, 0, 89, 89, 91, 91, 100, 103, 105, 117, 117, 127, 135, 139, 140, 140, 161, 161, 170, 170, 182, 182, 183, 187, 200, 200, 239, 239, 250, 257, 264, 264], "ζ = 1/2*": [31, 31, 54, 79, 79, 91, 92, 92, 100, 115, 117, 117, 122, 134, 143, 143, 146, 159, 162, 162, 167, 178, 182, 182, 193, 200, 200, 240, 240, 251, 254, 264, 264], "ζ = 1": [56, 56, 61, 61, 87, 91, 91, 92, 94, 101, 117, 117, 122, 139, 146, 146, 147, 151, 162, 162, 163, 175, 182, 182, 196, 200, 200, 241, 241, 245, 258, 264, 264]}}, "density_of_states": {"bin_width_cm-1": 20, "percent_of_modes": [0, 1, 4, 9, 10, 9, 11, 8, 16, 8, 5, 3, 11, 4]}, "mean_frequency_cm-1": 153, "mean_frequency_by_element_cm-1": {"Hf": 141, "Ti": 235, "Pt": 119, "Sb": 148}, "debye_temperature_of_the_mean_frequency_K": 293, "widest_gap_cm-1": 17, "branch_groups": [{"branches": 27, "range_cm-1": [0, 208], "kinetic_energy_percent": {"Pt": 43, "Sb": 42, "Hf": 11}}, {"branches": 6, "range_cm-1": [225, 267], "kinetic_energy_percent": {"Ti": 85}}], "zero_point_energy_meV_per_atom": 28.4, "vibrational_free_energy_meV_per_atom": {"50 K": 28, "100 K": 23, "200 K": 3, "298 K": -29, "600 K": -170, "1000 K": -417}, "vibrational_entropy_J_per_K_mol_atoms": {"50 K": 4.0, "100 K": 12.7, "200 K": 26.5, "298 K": 35.7, "600 K": 52.7, "1000 K": 65.3}, "isochoric_heat_capacity_J_per_K_mol_atoms": {"50 K": 8.1, "100 K": 16.8, "200 K": 22.3, "298 K": 23.7, "600 K": 24.6, "1000 K": 24.8}, "isochoric_specific_heat_at_298_K_J_per_g_K": 0.169, "mean_on_site_force_constant_N_per_m": {"Hf": 230, "Ti": 161, "Pt": 190, "Sb": 174}, "rms_displacement_along_one_axis_at_298_K_Å": {"Hf": 0.064, "Ti": 0.07, "Pt": 0.071, "Sb": 0.072}, "rms_displacement_along_one_axis_at_0_K_Å": {"Hf": 0.028, "Ti": 0.041, "Pt": 0.03, "Sb": 0.033}, "rms_displacement_by_axis_at_298_K_Å": {"Hf": {"c": 0.064, "perpendicular to c": 0.063}, "Ti": {"c": 0.071, "perpendicular to c": 0.07}, "Pt": {"c": 0.071, "perpendicular to c": 0.07}, "Sb": {"c": 0.071, "perpendicular to c": 0.072}}}, "structure": {"cell": {"a": 6.268, "c": 12.271}, "sites": [["Hf", "2a", 0, 0, 0], ["Ti", "4d", 0, 0.5, 0.25], ["Pt", "8i", 0.2362, 0.2362, 0.1336], ["Sb", "4c", 0, 0.5, 0], ["Sb", "4e", 0, 0, 0.2663]], "relaxed_in": "r²SCAN", "starting_structure": "a calculated one from the Open Quantum Materials Database"}, "ground_state": {"method": "r²SCAN", "program": "dft", "energy_above_hull_meV_per_atom": 8, "magnetic_order": "none"}, "notes_on_the_results": {"notes": ["The optical frequencies at Γ are without the shift of the longitudinal modes, which takes none above the highest.", "The zone's boundary is listed only where a wave doubles the cell. The softest mode there has 52% of its kinetic energy on Pt, 30% on Sb and 15% on Hf.", "The remaining notes are on the crystal's structure and ground state.", "Without spin–orbit coupling, a narrow gap in r²SCAN of a compound of Sb, Te, Hg or Tl can be too wide as well as too narrow."]}, "run_times": {"this_property": ["r²SCAN single point (11 atoms, 128 k-points): 21 s on 4 vCPUs (AMD EPYC).", "r²SCAN single point, 45 runs: from 14 s (11 atoms, 128 k-points) to 44 s (22 atoms, 64 k-points) on 16 vCPUs (AMD EPYC), summing to 22 min.", "r²SCAN DFPT permittivity and Born charges with their ground state (11 atoms, 5×5×5 k-mesh, further k-points of its own for the field's response): 44 s on 16 vCPUs (AMD EPYC).", "phonopy, phonon spectrum and thermal properties from given force constants (11 atoms): 3 s on 4 vCPUs (AMD EPYC).", "phonopy, phonon density of states from given force constants (11 atoms): 2 s on 4 vCPUs (AMD EPYC).", "phonopy, phonon dispersion from given force constants (11 atoms): 2 s on 4 vCPUs (AMD EPYC).", "Together these used 6.2 vCPU-hours."]}}